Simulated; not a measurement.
{"formula": "Zn2PaI8", "space_group": "C2/m", "property": "a calculation that gave no result", "of": {"calculation": "a fit to the energies of spin orders", "settings": {"transition": "Néel"}}, "method": {"name": "a fit to the energies of spin orders, for the crystal as relaxed in r²SCAN+rVV10", "program": "The DFT code for the ground state"}, "notes": ["The remaining notes are on the crystal's structure and ground state.", "Few compounds of Pa have been made, so a missing competing phase is likelier than usual.", "A partly filled 5f shell has several states in r²SCAN, and a calculation can end in one that is up to 0.1 eV per atom above the lowest, with another gap and another ranking of the magnetic orders.", "r²SCAN puts the filled 5f levels of protactinium too high and the empty ones too low, so the real gap may be much wider than r²SCAN's, as it was by 1.5 to 2 eV in our tests of three dioxides.", "With spin–orbit coupling a gap in r²SCAN+rVV10 is usually too narrow, so it needn't be nearer the real one than the gap without.", "r²SCAN+rVV10 can choose the wrong magnetic order, or give one to a crystal that really has none."], "caution": "The crystal's structure or ground state is in some doubt; see the notes after the results.", "structure": {"cell": {"a": 9.568, "b": 11.45, "c": 10.565, "beta": 113.45}, "sites": [["Zn", "4i", 0.0272, 0, 0.3558], ["Pa", "2a", 0, 0, 0], ["I", "4i", 0.2302, 0, 0.6101], ["I", "4i", 0.3256, 0, 0.0515], ["I", "8j", 0.0565, 0.1875, 0.2257]], "relaxed_in": "r²SCAN+rVV10", "starting_structure": "a calculated one from the Alexandria database"}, "ground_state": {"method": "r²SCAN+rVV10", "program": "dft", "energy_above_hull_meV_per_atom": 56, "magnetic_order": "antiferromagnetic", "kind_of_order_is_decided_in_this_method": false}, "notes_on_the_results": {"notes": ["The script that sets up and analyses its runs stopped with an error, which tells nothing about the crystal or the program.", "The remaining notes are on the crystal's structure and ground state.", "The ground state's moments on protactinium are the spins alone, without the orbital moments that spin–orbit coupling brings. The real moments on protactinium, and their order, may be quite different, or they may vanish.", "The magnetic order is undecided, since the lowest states are too close to rank with confidence. The spins lie 7.5 Å or more apart and hardly couple, so they would be paramagnetic at all but the lowest temperatures.", "The ground state's band edges weren't searched for again with spin–orbit coupling, so its gap with that may be too wide."]}, "run_times": {"this_calculation": ["r²SCAN+rVV10 single point, 10 runs (22 atoms, spin-polarised): from 13 s (8 k-points) to 42 s (12 k-points) on 16 vCPUs (Intel Xeon), summing to 4.4 min.", "UppASD, classical Heisenberg Monte Carlo temperature scan with the model's ground state, unfinished (2 spins and 4 couplings per cell, supercells of some thousands of spins): 89 s on 16 vCPUs (AMD EPYC).", "Together these used 94 vCPU-minutes."]}}